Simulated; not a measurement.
{"formula": "CrSeS", "space_group": "P6_3mc", "property": "band gap", "method": {"name": "HSE06, without phonons or spin–orbit coupling", "program": "dft", "known_error": "In our tests on 44 magnetic insulators of 3d metals, HSE06 missed the measured gap, mostly an edge of absorption, by 0.7 eV on average, and was usually too wide."}, "notes": ["Whether the gap is direct is judged in the zone of the magnetic cell, which is 4 times as large as the crystal's primitive cell and folds its bands.", "HSE06 can open a false gap in a magnetic chalcogenide, pnictide or intermetallic compound of V, Cr, Fe, Co or Ni that is really a metal, or make a real gap far too wide: in one of our tests three times the measured one.", "The remaining notes are on the crystal's structure and ground state.", "r²SCAN+rVV10 can choose the wrong magnetic order, or give one to a crystal that really has none."], "caution": "The crystal's structure or ground state is in some doubt; see the notes after the results.", "values": {"band_gap_eV": 0.6, "gap_type": "indirect", "least_direct_gap_eV": 0.76}, "structure": {"cell": {"a": 3.214, "c": 12.488}, "sites": [["Cr", "2a", 0, 0, 0], ["Se", "2b", "1/3", "2/3", 0.1298], ["S", "2b", "1/3", "2/3", 0.8878]], "relaxed_in": "r²SCAN+rVV10", "starting_structure": "a calculated one from the Open Quantum Materials Database"}, "ground_state": {"method": "r²SCAN+rVV10", "program": "dft", "energy_above_hull_meV_per_atom": 202, "band_gap_eV": 0.44, "magnetic_order": "antiferromagnetic", "kind_of_order_is_decided_in_this_method": false}, "notes_on_the_results": {"notes": ["The remaining notes are on the crystal's structure and ground state.", "The magnetic order is undecided, since the states that were compared may fill their orbitals differently.", "In its magnetic order, a distortion strains the crystal by up to 0.6%, which is averaged out in the structure that is given."]}, "run_times": {"this_property": ["HSE06 single point with band energies (24 atoms, 18 k-points, bands at 9 k-points, spin-polarised): 4.2 min on 16 vCPUs (AMD EPYC).", "PBEsol+U single point, 6 runs (24 atoms, 8 k-points, spin-polarised): 13 to 49 s each on 4 vCPUs (AMD EPYC), summing to 2.0 min.", "PBEsol+U search for the lowest filling of the orbitals (24 atoms, 8 k-points, spin-polarised, light settings): 20 s on 4 vCPUs (AMD EPYC).", "HSE06 single point (24 atoms, 18 k-points, spin-polarised): 7.3 min on 16 vCPUs (AMD EPYC).", "Together these used 3.2 vCPU-hours."]}}